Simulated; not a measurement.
{"material": "amorphous SiO₂/largely crystalline HfO₂ with an oxide layer of V", "family": "dipole layers between amorphous silica and largely crystalline hafnia", "design": {"dopant": "V", "codopant": null, "share": 50}, "added_cations_1e14_per_cm2": {"V": 7.26}, "method": "Learned potentials made this structure. NEP89 quenched the two films, and PET-MAD relaxed them, and then, with every mass set to 25 u, melted the middle of the stack at 5000 K, held it at 3200 K for 4.5 ps, cooled it to 1400 K in 9 ps and then to 100 K, and relaxed it. r²SCAN at 500 eV (PAW, Γ point, dipole correction) then relaxed it for up to 12 steps, towards 0.12 eV/Å. Atoms tagged 0 stayed where the potentials put them, and those tagged 2 moved as one body. The undoped stacks' and crystalline oxides' values were calculated beforehand in the DFT code, with the same PAW files. A threshold shift is the vacuum step of a blank, which is the same stack with a layer of HfO₂, less this stack's.", "check_against_measurements": "This method missed its check: for six elements, differences between mean shifts were 0.32 V off, where 0.25 was allowed and predicting no change gives 0.44. That supports a large change's direction, and not its size. The other quantities are unchecked. No measured shift was compared for V.", "limits": "There is no silicon channel, gate metal or fixed charge, and the layer was put at the interface by hand. The potentials have no explicit long-range electrostatics. PET-MAD's energies favour large dipoles more than r²SCAN's do, so it probably exaggerates differences between layers. The slab's free faces can set its gap. The melt's height is fixed by an assumed volume for each oxide, which the added thickness mostly repeats.", "note": "This is one small glass. Its step scatters from glass to glass by 0.6 to 1.2 V, depending on the layer, so only the mean of many is a prediction. A state's shares are as the DFT code divides it among the atoms, and another division would give other shares.", "zero_of_the_shifts": "The blank only adds HfO₂ to HfO₂, which should shift nothing, yet its vacuum step lies 0.26 ± 0.05 V from that of the stack with no layer, for an unknown cause. So the zero of these shifts is unsure by about that much, and those from the blank were mostly more negative than the measured ones.", "threshold_shift_of_all_cells_V": {"mean": -0.254, "standard_error": 0.067, "cells": 125, "mean_from_the_stack_with_no_layer": 0.003}, "r2SCAN": {"vacuum_step_hafnia_less_silica_eV": -0.509, "slab_gap_eV": 1.432, "highest_filled_state_shares": {"Si": 0.0, "O": 0.94, "Hf": 0.05, "V": 0.02}, "lowest_empty_state_shares": {"Si": 0.0, "O": 0.24, "Hf": 0.0, "V": 0.75}, "threshold_shift_V": -1.466, "largest_force_left_eV_per_angstrom": 0.044, "dopants": {"V": {"effective_coordination_number": 3.76, "oxygen_bond_angstrom": 1.702, "share_of_its_oxygens_on_Si": 0.31, "share_of_its_oxygens_on_Hf": 0.31}}, "Si_O_Si_bridges": 43, "oxygens_on_one_Si": 10, "O_O_bonds": 0}, "structure_from_the_learned_potentials": {"cell_angstrom": [10.5, 10.5, 30.0], "elements": "Si Si O O O Si O Si Si O O Si O O Si O O O O O O Si O O Si Si Si Si O O O Si O O O O Si O Si O O O O O Si O O O Si O O Si O Si O O Si O O O Si O Si O O O O O Si O Si O O O O Hf O Hf O Hf O O Hf O Hf Hf O O Hf O O O Hf O Hf O Hf O O O Hf O Hf O Hf Hf O Hf O O O O O O O O O O O O Hf O O O O Hf Hf O O Hf O O O Hf Hf Hf O Hf O O Hf O O O O O O V V O O V O V O O O O V O O V O O O O V O O O O V", "tags": "0110110001000111101101101011110110011101111111001001001110100000110001002121111122221222211212122111112211122121112121212212121212222122211122111111111111111111111111111111", "positions_angstrom": [[5.265, 9.789, 6.226], [7.552, 5.808, 9.288], [1.324, 5.852, 13.612], [4.364, 3.748, 6.63], [8.631, 5.269, 10.404], [1.997, 5.677, 12.112], [2.082, 4.79, 7.281], [4.171, 7.804, 8.239], [0.012, 1.104, 6.952], [3.473, 9.634, 11.939], [4.382, 6.175, 7.958], [0.307, 8.926, 5.961], [2.952, 1.602, 7.436], [8.354, 3.369, 13.063], [9.236, 9.129, 11.05], [7.214, 4.342, 15.397], [5.333, 7.877, 11.992], [5.263, 8.869, 7.603], [0.444, 3.309, 13.863], [5.888, 2.88, 17.191], [6.665, 4.502, 8.751], [3.849, 8.16, 11.401], [1.801, 2.935, 9.174], [0.81, 10.486, 6.064], [7.236, 0.609, 10.958], [8.231, 9.89, 6.198], [0.446, 0.011, 12.974], [6.594, 8.242, 11.053], [2.991, 4.38, 12.134], [1.638, 0.888, 12.323], [0.596, 0.721, 8.451], [7.279, 3.034, 16.415], [10.16, 3.227, 11.256], [3.448, 6.298, 5.59], [4.139, 8.991, 5.3], [9.503, 8.244, 9.741], [3.013, 0.623, 11.533], [7.07, 2.1, 10.332], [2.056, 1.378, 8.769], [2.805, 7.042, 11.871], [8.757, 0.135, 10.648], [3.661, 7.48, 19.543], [6.682, 7.036, 9.95], [7.015, 0.779, 12.578], [10.122, 4.607, 10.369], [3.983, 1.855, 11.923], [1.498, 8.148, 5.17], [10.365, 4.466, 8.757], [9.823, 2.776, 12.786], [6.758, 9.815, 5.539], [2.825, 8.132, 7.381], [6.109, 3.238, 9.642], [8.307, 6.558, 8.05], [2.994, 7.885, 5.773], [3.937, 8.109, 9.789], [2.806, 0.578, 9.928], [4.326, 3.442, 12.066], [8.932, 0.849, 6.589], [8.01, 8.385, 11.842], [9.318, 9.075, 5.272], [3.603, 5.219, 6.85], [0.397, 2.699, 6.842], [4.455, 2.186, 7.237], [5.073, 0.924, 6.4], [5.164, 3.913, 10.761], [0.803, 5.528, 11.025], [5.297, 2.321, 8.636], [10.45, 8.149, 7.379], [1.056, 3.74, 7.951], [6.335, 9.802, 10.485], [9.045, 8.014, 8.209], [8.076, 9.159, 7.631], [2.02, 5.709, 24.77], [9.004, 8.398, 17.207], [9.016, 5.709, 24.767], [8.799, 8.654, 19.257], [3.587, 9.821, 15.292], [3.933, 5.894, 20.749], [4.282, 7.305, 14.872], [7.389, 0.686, 20.746], [9.009, 2.899, 24.826], [2.015, 0.458, 24.776], [0.267, 1.75, 24.404], [0.271, 0.497, 22.821], [8.859, 3.309, 19.341], [9.022, 9.588, 23.307], [9.021, 0.46, 24.778], [0.266, 3.223, 23.018], [3.768, 6.999, 24.402], [2.682, 6.372, 16.862], [5.558, 10.038, 21.175], [5.517, 8.148, 24.83], [7.273, 6.036, 20.64], [5.513, 0.458, 24.763], [2.113, 8.805, 19.148], [7.276, 0.491, 22.82], [2.019, 4.336, 23.299], [8.965, 4.604, 21.154], [9.397, 7.056, 14.901], [1.851, 1.771, 21.118], [5.523, 3.555, 19.042], [5.956, 10.152, 14.804], [9.013, 4.334, 23.301], [7.254, 5.745, 22.82], [0.15, 5.807, 20.718], [3.517, 0.744, 20.687], [7.48, 1.786, 15.295], [5.511, 4.338, 23.303], [2.02, 2.901, 24.827], [9.12, 7.14, 20.605], [2.018, 8.151, 24.828], [8.562, 3.096, 17.338], [1.986, 9.595, 21.108], [0.704, 4.827, 16.259], [7.272, 8.469, 23.018], [9.171, 1.848, 20.836], [5.513, 5.706, 24.781], [7.104, 7.418, 19.112], [3.756, 0.489, 22.815], [0.086, 4.545, 19.131], [5.518, 9.58, 23.299], [5.51, 2.899, 24.827], [2.049, 5.09, 21.14], [3.769, 8.465, 23.01], [7.228, 9.945, 19.17], [3.763, 1.749, 24.396], [1.866, 5.148, 18.252], [3.765, 3.213, 23.002], [5.545, 4.63, 21.071], [7.267, 6.998, 24.404], [0.271, 8.469, 23.008], [0.272, 5.746, 22.815], [7.26, 3.219, 23.008], [0.307, 0.642, 20.637], [0.271, 7.002, 24.398], [2.019, 9.587, 23.301], [3.772, 5.742, 22.819], [5.482, 8.622, 19.597], [2.089, 0.642, 18.904], [1.179, 6.882, 19.251], [7.263, 1.752, 24.399], [9.023, 8.149, 24.83], [4.537, 2.194, 20.015], [1.52, 1.085, 16.202], [2.165, 3.158, 17.849], [7.29, 4.729, 19.125], [8.537, 9.751, 14.597], [1.996, 9.958, 15.722], [8.533, 8.18, 15.593], [0.9, 9.766, 14.339], [0.022, 9.29, 11.993], [6.963, 4.286, 13.681], [3.93, 9.865, 19.186], [5.234, 8.598, 15.626], [8.955, 9.827, 21.144], [3.768, 4.812, 19.021], [5.59, 7.201, 21.092], [7.064, 2.292, 19.649], [7.327, 0.422, 14.271], [1.779, 8.971, 17.04], [0.143, 9.522, 19.246], [1.352, 1.712, 17.857], [3.028, 4.358, 15.049], [5.339, 3.59, 13.327], [10.365, 1.817, 18.675], [6.995, 5.75, 13.113], [1.322, 4.535, 14.772], [6.793, 7.824, 15.396], [5.15, 8.586, 17.235], [9.784, 1.166, 13.091], [5.129, 5.436, 16.681], [3.885, 5.839, 15.799]]}, "structure_after_r2SCAN": {"cell_angstrom": [10.5, 10.5, 30.0], "elements": "Si Si O O O Si O Si Si O O Si O O Si O O O O O O Si O O Si Si Si Si O O O Si O O O O Si O Si O O O O O Si O O O Si O O Si O Si O O Si O O O Si O Si O O O O O Si O Si O O O O Hf O Hf O Hf O O Hf O Hf Hf O O Hf O O O Hf O Hf O Hf O O O Hf O Hf O Hf Hf O Hf O O O O O O O O O O O O Hf O O O O Hf Hf O O Hf O O O Hf Hf Hf O Hf O O Hf O O O O O O V V O O V O V O O O O V O O V O O O O V O O O O V", "tags": "0110110001000111101101101011110110011101111111001001001110100000110001002121111122221222211212122111112211122121112121212212121212222122211122111111111111111111111111111111", "positions_angstrom": [[5.265, 9.789, 6.226], [7.526, 5.828, 9.28], [1.162, 5.941, 13.553], [4.364, 3.748, 6.63], [8.605, 5.314, 10.395], [1.917, 5.759, 12.098], [2.082, 4.79, 7.281], [4.171, 7.804, 8.239], [0.012, 1.104, 6.952], [3.5, 9.682, 11.943], [4.382, 6.175, 7.958], [0.307, 8.926, 5.961], [2.952, 1.602, 7.436], [8.268, 3.433, 13.197], [9.172, 9.18, 11.024], [6.799, 4.556, 15.433], [5.298, 7.868, 11.978], [5.263, 8.869, 7.603], [0.355, 3.369, 13.888], [5.334, 3.073, 17.183], [6.665, 4.502, 8.751], [3.822, 8.197, 11.397], [1.803, 2.936, 9.169], [0.81, 10.486, 6.064], [7.142, 0.638, 10.978], [8.231, 9.89, 6.198], [0.352, 0.069, 12.952], [6.55, 8.261, 11.042], [2.904, 4.458, 12.148], [1.624, 0.886, 12.392], [0.596, 0.721, 8.451], [6.742, 3.226, 16.443], [10.075, 3.308, 11.3], [3.448, 6.298, 5.59], [4.139, 8.991, 5.3], [9.474, 8.277, 9.735], [2.976, 0.655, 11.559], [6.987, 2.151, 10.392], [2.056, 1.378, 8.769], [2.742, 7.115, 11.87], [8.658, 0.176, 10.629], [3.054, 7.608, 19.615], [6.649, 7.06, 9.927], [6.875, 0.798, 12.585], [10.09, 4.65, 10.363], [3.905, 1.93, 11.902], [1.498, 8.148, 5.17], [10.365, 4.466, 8.757], [9.72, 2.845, 12.825], [6.758, 9.815, 5.539], [2.825, 8.132, 7.381], [6.055, 3.273, 9.65], [8.307, 6.558, 8.05], [2.994, 7.885, 5.773], [3.914, 8.126, 9.78], [2.767, 0.588, 9.953], [4.229, 3.52, 12.023], [8.932, 0.849, 6.589], [7.966, 8.418, 11.822], [9.318, 9.075, 5.272], [3.603, 5.219, 6.85], [0.397, 2.699, 6.842], [4.455, 2.186, 7.237], [5.073, 0.924, 6.4], [5.039, 3.972, 10.69], [0.771, 5.595, 10.969], [5.297, 2.321, 8.636], [10.45, 8.149, 7.379], [1.056, 3.74, 7.951], [6.264, 9.82, 10.482], [9.045, 8.014, 8.209], [8.076, 9.159, 7.631], [1.392, 5.875, 24.824], [8.525, 8.502, 17.333], [8.388, 5.875, 24.821], [8.199, 8.81, 19.364], [3.203, 9.999, 15.489], [3.31, 6.016, 20.806], [3.907, 7.438, 14.986], [6.759, 0.846, 20.795], [8.381, 3.065, 24.88], [1.387, 0.624, 24.83], [-0.361, 1.916, 24.458], [-0.357, 0.663, 22.875], [8.255, 3.45, 19.399], [8.394, 9.754, 23.361], [8.393, 0.626, 24.832], [-0.362, 3.389, 23.072], [3.14, 7.164, 24.456], [2.259, 6.532, 16.975], [4.934, 10.198, 21.224], [4.89, 8.314, 24.884], [6.668, 6.179, 20.696], [4.885, 0.624, 24.817], [1.508, 8.933, 19.217], [6.648, 0.657, 22.874], [1.391, 4.502, 23.353], [8.354, 4.745, 21.197], [9.006, 7.284, 14.987], [1.231, 1.934, 21.132], [4.929, 3.717, 19.061], [5.522, 10.286, 14.749], [8.385, 4.5, 23.355], [6.626, 5.911, 22.874], [-0.453, 5.924, 20.764], [2.907, 0.901, 20.728], [6.939, 2.009, 15.288], [4.883, 4.504, 23.357], [1.392, 3.067, 24.881], [8.532, 7.274, 20.665], [1.39, 8.317, 24.882], [8.01, 3.242, 17.384], [1.375, 9.763, 21.152], [0.291, 5.093, 16.139], [6.644, 8.635, 23.072], [8.551, 1.996, 20.88], [4.885, 5.872, 24.835], [6.513, 7.578, 19.198], [3.128, 0.655, 22.869], [-0.508, 4.67, 19.159], [4.891, 9.746, 23.353], [4.882, 3.065, 24.881], [1.429, 5.213, 21.21], [3.141, 8.631, 23.064], [6.627, 10.101, 19.231], [3.135, 1.915, 24.45], [1.265, 5.284, 18.271], [3.137, 3.379, 23.056], [4.926, 4.767, 21.094], [6.639, 7.164, 24.458], [-0.357, 8.635, 23.062], [-0.356, 5.912, 22.869], [6.632, 3.385, 23.062], [-0.302, 0.792, 20.702], [-0.357, 7.168, 24.452], [1.392, 9.753, 23.355], [3.144, 5.908, 22.872], [4.872, 8.762, 19.678], [1.517, 0.821, 18.918], [0.589, 6.998, 19.294], [6.636, 1.918, 24.452], [8.395, 8.314, 24.884], [3.93, 2.322, 19.994], [0.917, 1.123, 16.23], [1.47, 3.303, 17.772], [6.696, 4.882, 19.169], [8.149, 10.024, 14.819], [1.563, 10.052, 15.813], [8.116, 8.376, 15.701], [0.64, 9.774, 14.331], [-0.026, 9.373, 11.928], [6.84, 4.386, 13.706], [3.313, 9.99, 19.231], [4.783, 8.782, 15.717], [8.325, 9.98, 21.2], [3.11, 4.917, 19.072], [4.974, 7.328, 21.151], [6.45, 2.451, 19.68], [6.91, 0.585, 14.332], [1.24, 9.039, 17.083], [-0.446, 9.669, 19.311], [0.712, 1.824, 17.868], [2.77, 4.52, 15.222], [5.252, 3.681, 13.263], [9.74, 1.906, 18.707], [6.945, 5.818, 13.07], [1.097, 4.684, 14.781], [6.385, 8.052, 15.486], [4.688, 8.733, 17.323], [9.713, 1.23, 13.039], [4.735, 5.647, 16.972], [3.529, 6.017, 16.011]]}, "run_times": ["melt and quench of 2 cells with the learned potential PET-MAD, 64 runs (172 atoms): 2,081 to 5,936 s each on 4 vCPUs (AMD EPYC, Intel Xeon).", "r²SCAN relaxation, 128 runs (172 atoms): 104 to 733 s each on 16 vCPUs (AMD EPYC, Intel Xeon).", "HSE06 single point, 4 runs (172 atoms): 557 to 805 s each on 16 vCPUs (AMD EPYC)."]}